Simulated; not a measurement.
{"material": "amorphous SiO₂/largely crystalline HfO₂ with an oxide layer of 50% Lu and 50% Nd", "family": "dipole layers between amorphous silica and largely crystalline hafnia", "design": {"dopant": "Lu", "codopant": "Nd", "share": 50}, "added_cations_1e14_per_cm2": {"Lu": 3.63, "Nd": 3.63}, "method": "Learned potentials made this structure. NEP89 quenched the two films, and PET-MAD relaxed them, and then, with every mass set to 25 u, melted the middle of the stack at 5000 K, held it at 3200 K for 4.5 ps, cooled it to 1400 K in 9 ps and then to 100 K, and relaxed it. r²SCAN in our DFT code at 500 eV (PAW, Γ point, dipole correction) then relaxed it for up to 12 steps, towards 0.12 eV/Å. Atoms tagged 0 stayed where the potentials put them, and those tagged 2 moved as one body. The undoped stacks' and crystalline oxides' values were calculated beforehand in our DFT code, with the same PAW files. A threshold shift is the vacuum step of a blank, which is the same stack with a layer of HfO₂, less this stack's. The learned potential is poor for open 4f shells, so it melted La in place of Nd, and only the DFT relaxation tells the two apart. There Nd is trivalent, with its 4f electrons held in the core, so their levels are left out of the gap.", "check_against_measurements": "This method missed its check: for six elements, differences between mean shifts were 0.32 V off, where 0.25 was allowed and predicting no change gives 0.44. That supports a large change's direction, and not its size. The other quantities are unchecked. No measured shift was compared for Lu. No measured shift was compared for Nd.", "limits": "There is no silicon channel, gate metal or fixed charge, and the layer was put at the interface by hand. The potentials have no explicit long-range electrostatics. PET-MAD's energies favour large dipoles more than r²SCAN's do, so it probably exaggerates differences between layers. The slab's free faces can set its gap. The melt's height is fixed by an assumed volume for each oxide, which the added thickness mostly repeats.", "note": "This is one small glass. Its step scatters from glass to glass by 0.6 to 1.2 V, depending on the layer, so only the mean of many is a prediction. A state's shares are as our DFT code divides it among the atoms, and another division would give other shares.", "caution": "Some of these results are doubtful; see the notes after them.", "zero_of_the_shifts": "The blank only adds HfO₂ to HfO₂, which should shift nothing, yet its vacuum step lies 0.26 ± 0.05 V from that of the stack with no layer, for an unknown cause. So the zero of these shifts is unsure by about that much, and those from the blank were mostly more negative than the measured ones.", "threshold_shift_of_all_cells_V": {"mean": -0.295, "standard_error": 0.064, "cells": 128, "mean_from_the_stack_with_no_layer": -0.03}, "r2SCAN": {"vacuum_step_hafnia_less_silica_eV": -0.1, "slab_gap_eV": 4.022, "highest_filled_state_shares": {"O": 0.96, "Si": 0.0, "Hf": 0.04, "Lu": 0.0, "Nd": 0.0}, "lowest_empty_state_shares": {"O": 0.41, "Si": 0.0, "Hf": 0.57, "Lu": 0.01, "Nd": 0.01}, "threshold_shift_V": -1.19, "largest_force_left_eV_per_angstrom": 0.306, "dopants": {"Lu": {"effective_coordination_number": 5.24, "oxygen_bond_angstrom": 2.225, "share_of_its_oxygens_on_Si": 0.57, "share_of_its_oxygens_on_Hf": 0.62}, "Nd": {"effective_coordination_number": 5.37, "oxygen_bond_angstrom": 2.401, "share_of_its_oxygens_on_Si": 0.4, "share_of_its_oxygens_on_Hf": 0.6}}, "Si_O_Si_bridges": 39, "oxygens_on_one_Si": 18, "O_O_bonds": 0}, "structure_from_the_learned_potentials": {"cell_angstrom": [10.5, 10.5, 29.0], "elements": "O O O Si O Si Si Si Si O O O Si O O Si O O Si O Si O O Si O Si O Si O Si O O O O O Si O O Si O Si O O O O O O Si O O O O O O O Si O Si Si Si Si O Si O O O O O Si O O O O Hf O Hf Hf O O O O O O O O O Hf Hf O O O Hf O Hf O O O O Hf O Hf O O O Hf O Hf Hf O O O O Hf Hf Hf O Hf Hf O Hf O O O Hf Hf Hf O O O Hf O Hf O O O O O O O O Hf O O O O O Lu O Nd Nd O O Lu O O Lu Nd O Lu O O O O Nd", "tags": "10100111100101111100001100001000111111010101001000010001111010110101010022122122122221112121112222212211211121221221111211112212122111212111122211111111111111111111", "positions_angstrom": [[1.52, 1.793, 9.654], [8.64, 5.703, 7.516], [2.039, 9.788, 9.199], [5.654, 4.928, 6.706], [6.681, 10.021, 8.816], [5.298, 0.28, 8.636], [6.276, 1.579, 16.347], [1.144, 0.141, 15.568], [1.816, 4.98, 9.215], [6.353, 4.644, 8.153], [8.553, 8.902, 7.398], [5.787, 1.673, 14.783], [1.719, 0.686, 8.497], [5.706, 6.947, 10.737], [3.544, 8.026, 10.42], [6.925, 9.034, 13.754], [4.579, 0.837, 9.937], [0.545, 9.194, 15.936], [2.967, 1.622, 5.928], [2.766, 3.223, 5.617], [8.082, 9.222, 8.895], [2.188, 3.916, 7.986], [7.947, 7.897, 9.819], [0.706, 2.679, 10.696], [8.873, 7.211, 5.369], [7.969, 4.474, 8.363], [9.904, 9.843, 5.357], [2.728, 4.519, 6.571], [0.296, 3.08, 18.475], [0.227, 0.651, 5.898], [0.451, 7.987, 6.738], [4.494, 1.259, 5.435], [0.309, 10.476, 11.509], [9.092, 10.242, 9.658], [8.439, 4.465, 9.904], [3.243, 8.711, 8.959], [9.599, 2.22, 10.555], [7.049, 8.746, 12.16], [8.563, 2.838, 5.975], [0.99, 4.221, 10.396], [8.208, 5.837, 5.945], [6.867, 2.534, 10.532], [2.876, 1.287, 7.522], [1.128, 2.317, 12.214], [8.455, 3.114, 7.589], [5.592, 3.574, 5.841], [8.115, 3.068, 18.477], [9.53, 8.482, 6.184], [0.432, 0.506, 7.514], [6.58, 5.996, 5.898], [1.726, 0.815, 5.236], [3.226, 5.503, 9.833], [4.114, 5.325, 6.832], [0.811, 6.047, 8.525], [7.326, 1.817, 5.56], [9.332, 0.497, 11.033], [3.729, 6.622, 16.823], [1.195, 0.722, 12.635], [4.169, 6.365, 11.0], [1.43, 6.865, 7.273], [8.171, 3.266, 11.01], [1.761, 5.754, 6.122], [7.202, 7.407, 11.206], [8.393, 3.515, 12.573], [8.563, 4.352, 5.289], [3.362, 6.611, 12.454], [5.712, 1.647, 7.673], [4.381, 9.515, 8.114], [5.797, 2.002, 6.102], [8.026, 6.348, 12.076], [2.737, 7.598, 7.903], [9.898, 2.016, 5.594], [8.161, 3.151, 21.951], [9.634, 10.15, 23.335], [5.039, 4.966, 14.802], [9.636, 3.15, 23.336], [1.797, 8.4, 22.232], [7.254, 8.528, 20.144], [0.43, 4.898, 23.703], [2.91, 6.65, 21.948], [1.277, 6.84, 17.727], [5.631, 6.652, 21.754], [8.489, 1.402, 23.764], [3.238, 4.9, 23.762], [8.158, 6.654, 21.952], [9.498, 5.349, 19.568], [9.399, 3.468, 19.966], [1.46, 7.127, 15.686], [0.429, 8.401, 23.706], [9.959, 6.883, 15.282], [5.63, 10.151, 21.754], [3.105, 7.62, 18.598], [7.271, 7.487, 17.45], [4.419, 4.671, 16.729], [0.384, 3.15, 21.747], [5.678, 1.4, 23.711], [2.912, 3.151, 21.947], [8.49, 8.403, 23.764], [4.384, 3.149, 23.338], [9.452, 1.262, 19.743], [7.047, 1.402, 22.239], [3.237, 1.401, 23.761], [1.945, 8.082, 20.125], [5.761, 0.246, 17.096], [7.049, 4.901, 22.238], [0.423, 0.633, 14.072], [6.662, 6.75, 19.188], [8.786, 9.825, 19.79], [0.381, 10.149, 21.749], [7.083, 4.832, 20.181], [0.382, 6.651, 21.749], [8.49, 4.903, 23.763], [3.662, 4.648, 13.483], [7.045, 8.402, 22.241], [1.799, 4.899, 22.232], [2.14, 1.388, 20.118], [0.409, 6.686, 19.619], [6.16, 3.253, 19.254], [9.856, 8.298, 19.453], [4.381, 10.15, 23.339], [2.834, 8.177, 14.69], [5.71, 2.918, 17.095], [1.804, 4.976, 20.103], [9.348, 1.588, 17.7], [1.798, 1.401, 22.232], [9.634, 6.651, 23.335], [6.623, 1.409, 20.079], [5.679, 4.9, 23.708], [7.916, 1.71, 16.187], [4.382, 6.649, 23.338], [5.633, 3.15, 21.754], [2.279, 3.195, 19.298], [2.688, 3.898, 17.404], [4.238, 2.655, 19.281], [3.236, 8.4, 23.76], [3.41, 9.361, 17.868], [0.429, 1.401, 23.703], [4.954, 7.662, 19.208], [2.704, 0.18, 12.71], [4.735, 4.902, 11.69], [3.94, 1.447, 14.096], [2.909, 10.151, 21.948], [8.158, 10.152, 21.951], [5.677, 8.4, 23.713], [5.304, 9.49, 13.904], [1.96, 5.362, 14.777], [1.162, 3.548, 15.842], [2.723, 0.386, 15.38], [5.076, 8.613, 16.285], [4.386, 0.298, 19.655], [9.717, 3.528, 14.951], [3.019, 3.034, 14.839], [8.747, 8.531, 16.168], [5.536, 5.152, 18.274], [7.976, 9.987, 14.567], [3.582, 8.689, 12.858], [4.719, 3.042, 10.281], [8.771, 10.15, 17.78], [8.686, 1.761, 14.116], [0.502, 1.346, 16.472], [4.008, 2.717, 12.572], [8.379, 0.736, 12.238], [7.086, 7.684, 14.693], [8.406, 5.495, 14.099]]}, "structure_after_r2SCAN": {"cell_angstrom": [10.5, 10.5, 29.0], "elements": "O O O Si O Si Si Si Si O O O Si O O Si O O Si O Si O O Si O Si O Si O Si O O O O O Si O O Si O Si O O O O O O Si O O O O O O O Si O Si Si Si Si O Si O O O O O Si O O O O Hf O Hf Hf O O O O O O O O O Hf Hf O O O Hf O Hf O O O O Hf O Hf O O O Hf O Hf Hf O O O O Hf Hf Hf O Hf Hf O Hf O O O Hf Hf Hf O O O Hf O Hf O O O O O O O O Hf O O O O O Lu O Nd Nd O O Lu O O Lu Nd O Lu O O O O Nd", "tags": "10100111100101111100001100001000111111010101001000010001111010110101010022122122122221112121112222212211211121221221111211112212122111212111122211111111111111111111", "positions_angstrom": [[1.482, 1.805, 9.632], [8.64, 5.703, 7.516], [2.053, 9.793, 9.191], [5.654, 4.928, 6.706], [6.681, 10.021, 8.816], [5.304, 0.292, 8.644], [6.096, 1.987, 16.15], [1.088, 0.258, 15.448], [1.825, 4.987, 9.209], [6.353, 4.644, 8.153], [8.553, 8.902, 7.398], [5.546, 1.77, 14.637], [1.719, 0.686, 8.497], [5.764, 6.989, 10.549], [3.596, 8.05, 10.342], [6.849, 8.977, 13.7], [4.573, 0.849, 9.932], [0.491, 9.354, 15.944], [2.967, 1.622, 5.928], [2.766, 3.223, 5.617], [8.082, 9.222, 8.895], [2.188, 3.916, 7.986], [8.041, 7.913, 9.819], [0.67, 2.7, 10.667], [8.873, 7.211, 5.369], [7.969, 4.474, 8.363], [9.904, 9.843, 5.357], [2.728, 4.519, 6.571], [0.289, 3.518, 18.059], [0.227, 0.651, 5.898], [0.451, 7.987, 6.738], [4.494, 1.259, 5.435], [0.229, 10.474, 11.404], [9.065, 10.32, 9.556], [8.458, 4.514, 9.889], [3.264, 8.74, 8.905], [9.557, 2.27, 10.498], [7.002, 8.748, 12.099], [8.563, 2.838, 5.975], [1.01, 4.237, 10.399], [8.208, 5.837, 5.945], [6.859, 2.593, 10.45], [2.876, 1.287, 7.522], [0.997, 2.311, 12.193], [8.455, 3.114, 7.589], [5.592, 3.574, 5.841], [8.073, 3.533, 18.113], [9.53, 8.482, 6.184], [0.432, 0.506, 7.514], [6.58, 5.996, 5.898], [1.726, 0.815, 5.236], [3.256, 5.502, 9.769], [4.114, 5.325, 6.832], [0.811, 6.047, 8.525], [7.326, 1.817, 5.56], [9.274, 0.547, 10.944], [3.697, 7.218, 16.349], [1.11, 0.692, 12.539], [4.259, 6.381, 10.883], [1.43, 6.865, 7.273], [8.143, 3.32, 10.977], [1.761, 5.754, 6.122], [7.22, 7.413, 11.153], [8.357, 3.538, 12.546], [8.563, 4.352, 5.289], [3.438, 6.638, 12.318], [5.712, 1.647, 7.673], [4.385, 9.553, 8.058], [5.797, 2.002, 6.102], [8.002, 6.337, 12.018], [2.737, 7.598, 7.903], [9.898, 2.016, 5.594], [8.104, 3.617, 21.577], [9.578, 10.616, 22.962], [5.029, 5.099, 14.536], [9.579, 3.616, 22.962], [1.74, 8.866, 21.859], [7.231, 8.991, 19.8], [0.373, 5.364, 23.33], [2.853, 7.116, 21.574], [1.3, 7.13, 17.442], [5.574, 7.118, 21.38], [8.432, 1.868, 23.39], [3.181, 5.366, 23.388], [8.102, 7.12, 21.578], [9.432, 5.773, 19.213], [9.405, 3.887, 19.578], [1.365, 7.309, 15.335], [0.373, 8.867, 23.333], [9.889, 6.948, 15.145], [5.573, 10.617, 21.381], [2.993, 8.146, 18.197], [7.177, 7.896, 17.274], [4.339, 5.218, 16.435], [0.327, 3.616, 21.374], [5.621, 1.866, 23.337], [2.855, 3.617, 21.574], [8.433, 8.869, 23.391], [4.327, 3.615, 22.964], [9.418, 1.702, 19.341], [6.99, 1.868, 21.866], [3.18, 1.867, 23.387], [1.86, 8.549, 19.754], [5.627, 0.792, 17.129], [6.992, 5.368, 21.864], [0.304, 0.604, 13.956], [6.528, 7.182, 19.006], [8.801, 10.243, 19.42], [0.324, 10.615, 21.375], [7.011, 5.282, 19.83], [0.325, 7.117, 21.375], [8.434, 5.369, 23.39], [3.63, 4.728, 13.271], [6.988, 8.868, 21.867], [1.742, 5.365, 21.859], [2.067, 1.821, 19.758], [0.354, 7.1, 19.252], [6.112, 3.69, 18.92], [9.766, 8.676, 18.874], [4.324, 10.616, 22.965], [2.023, 8.42, 13.904], [5.644, 3.424, 16.773], [1.733, 5.413, 19.762], [9.251, 2.018, 17.311], [1.741, 1.867, 21.858], [9.578, 7.117, 22.962], [6.597, 1.889, 19.739], [5.622, 5.366, 23.334], [7.715, 2.026, 15.897], [4.325, 7.115, 22.964], [5.576, 3.616, 21.38], [2.27, 3.632, 19.001], [2.71, 4.33, 17.132], [4.202, 3.073, 18.968], [3.18, 8.866, 23.386], [3.327, 9.902, 17.581], [0.372, 1.868, 23.33], [4.883, 8.222, 18.772], [2.653, 0.28, 12.494], [4.858, 4.945, 11.546], [3.749, 1.577, 13.874], [2.852, 10.617, 21.575], [8.101, 10.618, 21.578], [5.62, 8.866, 23.34], [5.226, 9.354, 13.892], [2.015, 5.53, 14.585], [1.126, 3.784, 15.718], [2.652, 0.451, 15.16], [5.309, 9.114, 16.356], [4.329, 0.77, 19.327], [9.642, 3.612, 14.953], [2.843, 3.141, 14.581], [8.799, 8.693, 16.09], [5.39, 5.658, 18.019], [7.798, 10.027, 14.543], [3.539, 8.756, 12.623], [4.734, 3.086, 10.187], [8.659, 10.585, 17.444], [8.689, 1.827, 13.97], [0.498, 1.537, 16.274], [3.87, 2.828, 12.312], [8.298, 0.756, 12.134], [7.141, 7.641, 14.588], [8.314, 5.559, 14.069]]}, "notes_on_the_results": {"known_limit": "Where our DFT code holds a lanthanide's 4f shell in the core, it uses pslibrary's PAW files with an added f projector. That projector was set by agreement with VASP, so a repeat in VASP isn't wholly independent. "}, "run_times": ["melt and quench of 2 cells with the learned potential PET-MAD, 64 runs (164 atoms): 2,451 to 6,297 s each on 4 vCPUs (AMD EPYC, Intel Xeon).", "r²SCAN relaxation in our DFT code, 128 runs (164 atoms): 128 to 1,250 s each on 16 vCPUs (AMD EPYC, Intel Xeon).", "HSE06 single point in our DFT code, 4 runs (164 atoms): 422 to 1,020 s each on 16 vCPUs (AMD EPYC, Intel Xeon)."]}